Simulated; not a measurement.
{"formula": "Rb2MoS4", "space_group": "Pnma", "property": "surface energy and band edges", "of": {"face": "(1 0 1)", "termination": "Rb, with 2 S at 0.46 Å, S at 1.23 Å, Mo at 1.73 Å, Rb at 2.42 Å, RbS2 at 2.64 Å and S at 2.77 Å beneath it as cut"}, "method": {"name": "r²SCAN+rVV10 on a slab, with HSE06 for the band edges that are marked so", "program": "dft", "known_error": "In our tests on ten faces, ionisation energies were on average 0.4 eV off in HSE06 and 0.8 in r²SCAN, and up to 1.1 and 1.7 too low (MgO), and seven faces' affinities 0.3 and 0.4 eV off on average, and up to 0.9 and 1.2; the surface energy is untested."}, "notes": ["The band edges are the crystal's own, and leave out the face's states in the gap.", "The cut isn't flat, but goes round some atoms.", "The cut breaks 18.4 Rb–S (3.32 to 3.57 Å) bonds per nm², for the two new faces together.", "The slab is bare and stoichiometric. A learned potential (PET-OMat) chose its cut and starting positions, from which r²SCAN+rVV10 relaxed it, with its middle held. A reconstruction may have been missed.", "The remaining notes are on the crystal's structure and ground state.", "The gap in r²SCAN+rVV10 is typically 20 to 30% too narrow, by our tests."], "structure": {"cell": {"a": 9.619, "b": 6.964, "c": 12.34}, "sites": [["Rb", "4c", 0.0413, 0.25, 0.1654], ["Rb", "4c", 0.3404, 0.25, 0.8909], ["Mo", "4c", 0.2513, 0.25, 0.5733], ["S", "4c", 0.2128, 0.25, 0.3988], ["S", "4c", 0.4757, 0.25, 0.6084], ["S", "8d", 0.1544, 0.5032, 0.6446]], "relaxed_in": "r²SCAN+rVV10", "starting_structure": "a measured one from the Crystallography Open Database", "slab": {"atoms": 84, "thickness_A": 22.8, "surface_cell": {"a": 6.96, "b": 15.65, "gamma": 90.0}}}, "values": {"surface_energy_J_per_m2": 0.3, "ionisation_energy_eV": 5.16, "electron_affinity_eV": 3.43, "ionisation_energy_hse06_eV": 5.48, "electron_affinity_hse06_eV": 3.19, "gap_at_face_eV": 1.56, "filled_surface_states_above_valence_top_eV": 0.17, "tensile_surface_stress_averaged_over_directions_N_per_m": 0.0, "outer_atoms_move_out_from_slab_middle_A": {"Rb": -0.31}}, "ground_state": {"method": "r²SCAN+rVV10", "program": "dft", "energy_above_hull_meV_per_atom": 0, "magnetic_order": "none"}, "notes_on_the_results": {"notes": ["Another cut of this face gives 0.28 J/m²."]}, "run_times": {"this_property": ["The learned potential PET-OMat, first guess at the structure, which DFT may not use (28 atoms): 12 s on 4 vCPUs (AMD EPYC).", "The learned potential PET-OMat, screening and relaxations of candidate slabs, 3 runs (at most 128 atoms): from 97 s (1 face) to 8.0 min (13 faces) on 16 vCPUs, summing to 11 min.", "r²SCAN+rVV10 relaxation in a fixed cell (28 atoms, 6 k-points, cell with vacuum, 6 steps): 2.5 min on 4 vCPUs (Intel Xeon Platinum 8259CL).", "r²SCAN+rVV10 relaxation in a fixed cell, 9 runs (6 k-points, cell with vacuum): from 29 s (56 atoms, 4 steps) to 2.1 min (84 atoms, 6 steps) on 16 vCPUs (AMD EPYC), summing to 8.8 min.", "r²SCAN+rVV10 single point, 4 runs (28 atoms): from 21 s (18 k-points) to 36 s (9 k-points, cell with vacuum) on 4 vCPUs, summing to 1.8 min.", "r²SCAN+rVV10 single point, 14 runs: from 10 s (28 atoms, 24 k-points) to 44 s (84 atoms, 6 k-points, cell with vacuum) on 16 vCPUs (AMD EPYC), summing to 5.8 min.", "r²SCAN+rVV10 single point with band energies, 5 runs (bands at 14 k-points, cell with vacuum): from 54 s (56 atoms, 9 k-points) to 2.2 min (84 atoms, 6 k-points) on 16 vCPUs, summing to 7.8 min.", "r²SCAN+rVV10 single point with band energies, 2 runs (28 atoms, bands at 1 k-point): 20 s (12 k-points) and 23 s (18 k-points) on 4 vCPUs (Intel Xeon).", "HSE06 single point with band energies (28 atoms, 12 k-points, bands at 1 k-point): 43 s on 32 vCPUs (Intel Xeon).", "HSE06 single point, 5 runs (cell with vacuum): from 35 s (28 atoms, 4 k-points) to 1.7 min (56 atoms, 2 k-points) on 16 vCPUs, summing to 6.5 min.", "Together these used 11 vCPU-hours.", "These runs were for 5 cuts of its faces together."]}}